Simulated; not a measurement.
{"formula": "La2Si3O9", "space_group": "C2/m", "property": "surface energy and band edges", "of": {"face": "(0 0 1)", "termination": "half a plane of O, with 2 O at 0.09 Å and Si at 0.50 Å beneath it as cut"}, "method": {"name": "r²SCAN on a slab, with HSE06 for the band edges that are marked so", "program": "dft", "known_error": "In our tests on ten faces, ionisation energies were on average 0.4 eV off in HSE06 and 0.8 in r²SCAN, and up to 1.1 and 1.7 too low (MgO), and seven faces' affinities 0.3 and 0.4 eV off on average, and up to 0.9 and 1.2; the surface energy is untested."}, "notes": ["The band edges are the crystal's own, and leave out the face's states in the gap.", "The cut leaves half of one plane on each side, and a face that ends in a whole plane can have very different values.", "The cut breaks 26.3 La–O (2.45 to 2.82 Å) and 4.4 Si–O (1.81 Å) bonds per nm², for the two new faces together.", "The slab is bare and stoichiometric. A learned potential (PET-OMat) chose its cut and starting positions, from which r²SCAN relaxed it, with its middle held. A reconstruction may have been missed.", "The remaining notes are on the crystal's structure and ground state.", "The gap in r²SCAN is typically 20 to 30% too narrow, by our tests."], "caution": "The crystal's structure or ground state is in some doubt; see the notes after the results.", "structure": {"cell": {"a": 16.621, "b": 5.489, "c": 7.393, "beta": 111.34}, "sites": [["La", "4i", 0.1135, 0, 0.7141], ["La", "4i", 0.2102, 0, 0.3296], ["Si", "4g", 0, 0.2367, 0], ["Si", "4i", 0.3314, 0, 0.9566], ["Si", "4i", 0.4316, 0, 0.5732], ["O", "4h", 0, 0.2976, 0.5], ["O", "4i", 0.0222, 0, 0.1703], ["O", "4i", 0.2635, 0, 0.7375], ["O", "4i", 0.2877, 0, 0.1155], ["O", "4i", 0.4761, 0, 0.8238], ["O", "8j", 0.1083, 0.2541, 0.0134], ["O", "8j", 0.1436, 0.2792, 0.4876]], "relaxed_in": "r²SCAN", "starting_structure": "a calculated one from the Materials Project", "slab": {"atoms": 168, "thickness_A": 20.7, "surface_cell": {"a": 5.49, "b": 16.62, "gamma": 90.0}}}, "values": {"surface_energy_J_per_m2": 0.99, "ionisation_energy_eV": 6.91, "electron_affinity_eV": 1.78, "ionisation_energy_hse06_eV": 7.69, "electron_affinity_hse06_eV": 1.3, "gap_at_face_eV": 4.41, "filled_surface_states_above_valence_top_eV": 0.54, "empty_surface_states_below_conduction_bottom_eV": 0.18, "tensile_surface_stress_averaged_over_directions_N_per_m": 1.8, "outer_atoms_move_out_from_slab_middle_A": {"O": -0.33}}, "ground_state": {"method": "r²SCAN", "program": "dft", "energy_above_hull_meV_per_atom": 72, "magnetic_order": "none"}, "notes_on_the_results": {"notes": ["The remaining notes are on the crystal's structure and ground state.", "The crystal's relaxation began in space group P-1 with 28 atoms in the primitive cell, and ended within 0.03 Å of the higher symmetry of space group C2/m.", "Another structure of this formula, one from the Materials Project in space group P6_3/m, lies 29 meV per atom below the crystal."]}, "run_times": {"this_property": ["The learned potential PET-OMat, first guess at the structure, which DFT may not use (28 atoms): 23 s on 4 vCPUs (AMD EPYC).", "The learned potential PET-OMat, screening and relaxations of candidate slabs, 3 runs (at most 128 atoms): from 2.7 min (1 face) to 20 min (15 faces) on 16 vCPUs (AMD EPYC), summing to 27 min.", "r²SCAN relaxation in a fixed cell, 6 runs (cell with vacuum): from 14 s (56 atoms, 9 k-points, 7 steps) to 67 s (168 atoms, 4 k-points, 9 steps) on 16 vCPUs (AMD EPYC), summing to 3.6 min.", "r²SCAN single point, 12 runs: from 5 s (28 atoms, 48 k-points) to 86 s (168 atoms, 8 k-points, cell with vacuum) on 16 vCPUs, summing to 6.6 min.", "r²SCAN single point with band energies, 4 runs: from 4 s (28 atoms, 36 k-points, bands at 1 k-point) to 5.2 min (168 atoms, 8 k-points, bands at 22 k-points, cell with vacuum) on 16 vCPUs, summing to 10 min.", "r²SCAN single point with band energies (28 atoms, 16 k-points, bands at 1 k-point): 5 s on 4 vCPUs (AMD EPYC).", "HSE06 single point, 4 runs: from 10 s (28 atoms, 16 k-points) to 79 s (112 atoms, 3 k-points, cell with vacuum) on 16 vCPUs (AMD EPYC), summing to 2.8 min.", "Together these used 13 vCPU-hours.", "These runs were for 3 cuts of its faces together."]}}